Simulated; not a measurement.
{"formula": "AgSn3Te4", "space_group": "I4/mmm", "property": "plasma frequency and Fermi velocity", "method": {"name": "r²SCAN+rVV10", "program": "The DFT code and BoltzTraP2 26.3.1", "known_error": "In our tests on 28 metals, its plasma frequencies missed the measured ones by 13% in the median and were mostly too high, most of all in the magnets Fe and FeSn, at 1.7 and 2.6 times the measured."}, "notes": ["BoltzTraP2 interpolated the bands from 1590 irreducible k-points. The sums over the Fermi surface are at 300 K, without spin–orbit coupling. The plasma frequency is Drude's, unscreened. All electrons are taken to have one mean free path λ, which isn't calculated. Correlations that make electrons heavier are left out."], "values": {"plasma_frequency_eV": 3.67, "rms_fermi_velocity_1e5_m_per_s": 6.15, "resistivity_times_mean_free_path_1e-16_ohm_m2": 23.2, "lowest_plasma_frequency_eV": 3.57, "highest_plasma_frequency_eV": 3.72, "resistivity_times_mean_free_path_along_best_axis_1e-16_ohm_m2": 23.0, "resistivity_times_mean_free_path_along_worst_axis_1e-16_ohm_m2": 23.6}, "structure": {"cell": {"a": 6.176, "c": 12.343}, "sites": [["Ag", "2a", 0, 0, 0], ["Sn", "2b", 0, 0, 0.5], ["Sn", "4d", 0, 0.5, 0.25], ["Te", "4c", 0, 0.5, 0], ["Te", "4e", 0, 0, 0.2457]], "relaxed_in": "r²SCAN+rVV10", "starting_structure": "a calculated one from the Alexandria database"}, "ground_state": {"method": "r²SCAN+rVV10", "program": "dft", "energy_above_hull_meV_per_atom": 27, "magnetic_order": "none"}, "notes_on_the_results": {"notes": ["The plasma frequency is 3.72 eV in the ab plane and 3.57 along c, with a root mean square of 3.67. On their own k-mesh, these sums have 0.40 states per eV and atom at the Fermi level.", "The resistivity times λ is 23.0 × 10⁻¹⁶ Ω m² in the ab plane and 23.6 along c, with a harmonic mean of 23.2.", "The remaining notes are on the crystal's structure and ground state.", "Another structure of this formula, one from Alexandria in space group P2/c, lies 9 meV per atom below the crystal."]}, "run_times": {"this_property": ["r²SCAN+rVV10 single point with band energies (8 atoms, 200 k-points, bands at 46 k-points): 16 s on 4 vCPUs (Intel Xeon).", "r²SCAN+rVV10 single point with band energies, 6 runs (8 atoms, 200 k-points): from 6 s (bands at 89 k-points) to 27 s (bands at 1,590 k-points) on 16 vCPUs (AMD EPYC), summing to 86 s.", "BoltzTraP2, band interpolation and Boltzmann transport, 4 runs (8 atoms, 4 bands): from 4 s (46 irreducible k-points) to 18 s (1,590 irreducible k-points) on 4 vCPUs (AMD EPYC), summing to 32 s.", "Together these used 26 vCPU-minutes."]}}